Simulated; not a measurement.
{"formula": "CsRbV2O6", "space_group": "C2/c", "property": "effective masses", "method": {"name": "r²SCAN without spin–orbit coupling or phonons, as the bare bands' conductivity masses, averaged over each edge's carriers at 300 K", "program": "The DFT code and BoltzTraP2 26.3.1"}, "notes": ["A carrier's mass is the harmonic mean over directions.", "The distance to the next band is the least at one k-point, among the states within 0.1 eV of the edge.", "Coordinates of k are in the reciprocal axes of the conventional cell.", "The remaining notes are on the crystal's structure and ground state.", "In a chromate or an alkali metal's vanadate, the gap in r²SCAN can be too wide, as four were by 15 to 23% in our tests."], "caution": "Some of these results are doubtful; see the notes after them.", "values": {"electron_mass_mₑ": 3.6, "electron_masses_by_direction_mₑ": {"along c": 1.8, "along b": 5.8, "along a": 9.5}, "electron_density_of_states_mass_mₑ": 3.5, "effective_density_of_conduction_states_at_300_K_per_cm3": 1.6e+20, "conduction_bottom_at": "Γ", "distance_to_the_next_conduction_band_eV": 0.06, "hole_mass_mₑ": 16, "hole_masses_by_direction_mₑ": {"along b": 10, "along a": 13, "along c": 49}, "hole_density_of_states_mass_mₑ": 14, "effective_density_of_valence_states_at_300_K_per_cm3": 1.4e+21, "valence_top_at": "zone-boundary point k = (0, 1, 0)", "distance_to_the_next_valence_band_eV": 0.0}, "structure": {"cell": {"a": 11.248, "b": 12.534, "c": 5.588, "beta": 90.77}, "sites": [["Cs", "4e", 0, 0.1115, 0.25], ["Rb", "4e", 0, 0.682, 0.25], ["V", "8f", 0.217, 0.4224, 0.2703], ["O", "8f", 0.1382, 0.3156, 0.2154], ["O", "8f", 0.1402, 0.1057, 0.742], ["O", "8f", 0.1783, 0.4736, 0.5602]], "relaxed_in": "r²SCAN", "starting_structure": "a calculated one from the Alexandria database"}, "ground_state": {"method": "r²SCAN", "program": "dft", "energy_above_hull_meV_per_atom": 18, "magnetic_order": "none"}, "notes_on_the_results": {"on_the_method": {"known_error": "We have no test on bands as narrow as its electrons' and holes', whose masses depend strongly on the functional, and whose real carriers often hop as small polarons."}}, "run_times": {"this_property": ["r²SCAN single point with band energies, 4 runs (20 atoms, 24 k-points): from 8 s (bands at 44 k-points) to 37 s (bands at 320 k-points) on 16 vCPUs (Intel Xeon), summing to 1.7 min.", "r²SCAN single point with band energies, 2 runs (20 atoms, 24 k-points): 11 s (bands at 1 k-point) and 16 s (bands at 5 k-points) on 4 vCPUs (Intel Xeon).", "BoltzTraP2, band interpolation and Boltzmann transport (20 atoms, 7 bands, 270 irreducible k-points): 4 s on 4 vCPUs (AMD EPYC).", "Together these used 30 vCPU-minutes."]}}